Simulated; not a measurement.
{"formula": "K2AgRuBr6", "space_group": "R-3m", "property": "magnetic ground state among collinear orders", "method": {"name": "r²SCAN+rVV10", "program": "dft", "known_error": "On insulators without a U in our tests, it told rightly whether a magnet has a net moment or is an antiferromagnet in 124 of 135, missed measured ordered moments by 0.4 μB on average, and gave an order to 9 of 22 that really have none. Its competing phases and elements may have used any of our builds. Put on one zero, their energies agreed within 0.13 meV per atom in nine of ten, but about one magnetic run in fifty ended in another state."}, "notes": ["The moments are spins alone, and a site's is that within a sphere whose radius is about 0.4 of its atom's shortest bond. That holds only a third to three quarters of a 4d or 5d ion's spin.", "A label such as Ru1 counts that element's sites, in the structure's order.", "Without a U, the gap in r²SCAN+rVV10 of a compound with moments on an open d shell can be several times too narrow."], "caution": "Some of these results are doubtful; see the notes after them.", "values": {"magnetic_order": "antiferromagnetic", "kind_of_order_is_decided_in_this_method": false, "net_moment_μB_per_formula_unit": 0.0, "site_moments_μB": {"Ru1": [0.81, -0.81], "Ru2": [0.79, -0.79]}, "list_of_orders": [{"order": "the ground state's order (spins opposed in 2/3 of the Ru1–Ru1 pairs at 7.35 Å, 2/3 of the Ru2–Ru2 pairs at 7.35 Å and 1/3 of the Ru1–Ru2 pairs at 7.58 Å)", "energy_meV_per_magnetic_atom": -0.7}, {"order": "spins opposed in 2/3 of the Ru1–Ru1 pairs at 7.35 Å, 2/3 of the Ru2–Ru2 pairs at 7.35 Å and half of the Ru1–Ru2 pairs at 7.58 Å", "energy_meV_per_magnetic_atom": -0.5}, {"order": "spins opposed in 2/3 of the Ru1–Ru1 pairs at 7.35 Å, 2/3 of the Ru2–Ru2 pairs at 7.35 Å and 2/3 of the Ru1–Ru2 pairs at 7.58 Å", "energy_meV_per_magnetic_atom": -0.4}, {"order": "parallel spins", "energy_meV_per_magnetic_atom": 0}]}, "structure": {"cell": {"a": 7.347, "c": 37.728}, "sites": [["K", "6c", 0, 0, 0.1235], ["K", "6c", 0, 0, 0.3005], ["Ag", "6c", 0, 0, 0.4169], ["Ru", "3a", 0, 0, 0], ["Ru", "3b", 0, 0, 0.5], ["Br", "18h", 0.1609, 0.8391, 0.0389], ["Br", "18h", 0.1676, 0.8324, 0.4633]], "relaxed_in": "r²SCAN+rVV10", "starting_structure": "a calculated one from the Alexandria database"}, "ground_state": {"method": "r²SCAN+rVV10", "program": "dft", "energy_above_hull_meV_per_atom": 46}, "notes_on_the_results": {"notes": ["By their coarse meshes of k-points, the list's energies can be several meV off.", "The magnetic order is undecided, since the lowest states are too close to rank with confidence. One of them has a net moment of 1.0 μB per formula unit, and the values are for another. Spins are opposed in 2/3 of the Ru1–Ru1 pairs at 7.35 Å and in 2/3 of the Ru2–Ru2 pairs at 7.35 Å. The spins form alternating (012) layers, 6.0 Å apart. With its spins parallel, the net moment is 1.00 μB per formula unit, which counts the spin outside the spheres too. The spins lie 7.3 Å or more apart and hardly couple, so they would be paramagnetic at all but the lowest temperatures.", "This is the lowest state found from eight collinear starts. The list's distances and energies, per Ru, are from rougher runs with fewer k-points, on the structure relaxed from parallel spins. With the full k-points, and relaxed only where that promised a gain, this state lies 0.6 meV per Ru below parallel spins. Relaxing this order promised next to no gain, so its structure is the one to which the parallel start relaxed. The gap depends on the order: in r²SCAN+rVV10 and on the same k-points, another state, with a net moment of 1.0 μB per formula unit, has a gap that is 0.14 eV narrower. The list leaves out further states, from −0.3 up.", "The ground state leaves out spin–orbit coupling, which is strong on Ru, and can change or remove the moments, and with them the order and any gap."]}}